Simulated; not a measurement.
{"material": "LaLuO₃/KNbO₃ on SrZr₀.₇₅Hf₀.₂₅O₃(001)", "family": "junctions of perovskite oxides", "design": {"substrate": "SrZr0.75Hf0.25O3", "face": "001", "first": "LaLuO3", "second": "KNbO3"}, "junction": "LaLuO₃/KNbO₃ on SrZr₀.₇₅Hf₀.₂₅O₃(001)", "structure": "perovskite", "substrate": "SrZr₀.₇₅Hf₀.₂₅O₃", "face": "(001)", "method": {"program": "dft", "version": "0.2.0 for most permittivities and relaxations of superlattices for the spin–orbit shift of a valence edge with Lu 4f", "settings": "PAW at 520 eV. Each layer is relaxed in r²SCAN as a strained bulk crystal. Its band edges are those of a dielectric-dependent hybrid, which is PBE0 with its share of exact exchange set once to the inverse of the layer's electronic permittivity in r²SCAN. r²SCAN adds the shifts from a finer k-mesh and from spin–orbit coupling. The potentials at the atoms of an r²SCAN superlattice line up the two layers, whose middles are held while the interfaces relax, and the barriers are the mean of its two interfaces'. Its mesh is 2×2×2 wherever r²SCAN's shifts on that are within 0.02 eV of those on the hybrids' usual mesh."}, "check_against_measurements": {"summary": "The barrier for holes was compared with five measured junctions (Schafranek et al., 2011; Treske et al., 2015; Baniecki et al., 2017; Kim et al., 2019; Hoffmann et al., 2026), which are too few for a verdict. Two of the five are photoemission values that their authors think 0.3 and 0.4 eV too small, and two more junctions were left out since laboratories disagree. Its mean error was 0.58 eV in a value, more than the measured values' mean size of 0.34 eV, and 0.43 eV in a change between two junctions, which beats predicting no change (0.73 eV) only through one of the five. Two barriers calculated as 1.1 eV were measured as 0.16 and 0.30 eV, and one calculated as −0.54 eV as 0.15 eV. HSE06, which hadn't been chosen beforehand, did better on the same five, with 0.37 eV in a value and 0.16 eV in a change. The barrier for electrons did worse than predicting no change, with a mean error of 1.2 eV on six junctions, whose values were derived from valence offsets and gaps, or from tunnelling fits that their authors call underestimates (Kim et al., 2017 and 2019; Cho et al., 2021). Alloys and the gaps are unchecked.", "properties": {"barrier for holes": {"bar": "missed, with too few cases, an error in a change of 0.43 eV, against a bar of 0.35 and 0.73 for predicting no change, and an error in a value of 0.58 eV, against a bar of 0.17", "least_change_taken_as_resolved": "0.75 eV"}}, "failed": {"barrier for electrons": "an error in a change of 0.83 eV, against a bar of 0.13 and 0.27 for predicting no change"}}, "warnings": "An alloy is one small ordered cell, the interfaces are undoped, and the atoms don't vibrate. Whether a layer could be grown, or would relax its strain, separate or take another structure, is untested. Each bulk layer keeps a centre of inversion, so a ferroelectric is calculated unpolarised. The superlattice's free planes can polarise. In five junctions with a titanate, barring their moves in the plane changed the r²SCAN line-up by up to 0.05 eV. Relaxed in the DFT code's r²SCAN, eleven alloys' lattice constants lay from 0.1% below to 0.8% above the interpolated ones, so an alloy's strains can be out by that much. Two B cations in equal amounts are in rock-salt order, whose gap may be far from a random alloy's. The layers share an AO plane at one interface and a BO₂ plane at the other, and the barriers are the mean of the two. Those planes leave no charge even where the cations' valences differ, so any electron gas is left out.", "definitions": "The barrier for electrons is the second layer's conduction edge less the first's, and that for holes is the first's valence edge less the second's. Of the four methods, the last is the result. The substrate only sets the lattice in the plane. Strain is positive under tension, against a lattice that in an alloy is interpolated linearly between calculated ones.", "barriers_from_the_first_layer_into_the_second_eV": {"r²SCAN": {"electrons": -3.234, "holes": 0.429}, "HSE06": {"electrons": -3.732, "holes": 0.072}, "dielectric-dependent hybrid": {"electrons": -3.839, "holes": -0.241}, "that hybrid with spin–orbit coupling": {"electrons": -3.877, "holes": -0.202}}, "calculated_alignment": "straddling (type I)", "layers": [{"material": "LaLuO₃", "is_an_ordered_model_of_an_alloy": false, "strains_along_the_cell_vectors_in_the_plane_percent": [-1.88, -1.88], "principal_strains_in_the_plane_percent": [-1.88, -1.88], "strain_along_the_growth_percent": 1.84, "mean_bonds_A": {"Lu–O": 2.196}, "warning": "The check against measurements took every spin–orbit shift from r²SCAN, so it doesn't test this layer's valence edge's, which is the hybrid's own.", "spin_orbit_shift_of_the_valence_edge": {"method": "the dielectric-dependent hybrid, in the DFT code's", "k_mesh": [2, 2, 2], "eV": 0.041}, "mean_B_O_B_angles_degrees": {"in the plane": 142.1, "across the plane": 142.5}, "electronic_permittivity_r2scan": 4.38, "share_of_exact_exchange": 0.228, "orbitals_of_the_edges_r2scan": {"valence": {"O 2p": 0.655, "Lu 5p": 0.007, "Lu 4f": 0.3, "La 5d": 0.025, "La 4f": 0.008}, "conduction": {"O 2p": 0.019, "Lu 5d": 0.314, "La 5d": 0.127, "La 4f": 0.54}}, "gap_eV": {"r²SCAN": 4.583, "HSE06": 6.299, "dielectric-dependent hybrid": 6.802, "that hybrid with spin–orbit coupling": 6.768}, "structure_before_relaxing_A": {"symbols": ["O", "O", "O", "O", "O", "O", "O", "O", "O", "O", "O", "O", "Lu", "Lu", "Lu", "Lu", "La", "La", "La", "La"], "cell": [[5.804, 0.0, 0.0], [0.0, 5.804, 0.0], [0.0, 0.0, 8.460623]], "positions": [[1.3059, 1.5961, -0.211517], [4.2079, 1.3059, 0.211517], [1.5961, 4.4981, -0.211517], [4.4981, 4.2079, 0.211517], [0.290197, 0.0, 2.115156], [2.611803, 2.902, 2.115156], [1.3059, 1.5961, 4.441829], [4.2079, 1.3059, 4.018794], [1.5961, 4.4981, 4.441829], [4.4981, 4.2079, 4.018794], [-0.290197, 0.0, 6.345467], [3.192197, 2.902, 6.345467], [0.0, 0.0, 0.0], [2.902, 2.902, 0.0], [0.0, 0.0, 4.230312], [2.902, 2.902, 4.230312], [2.902, 0.0, 2.115156], [0.0, 2.902, 2.115156], [2.902, 0.0, 6.345467], [0.0, 2.902, 6.345467]]}, "structure_after_relaxing_A": {"symbols": ["O", "O", "O", "O", "O", "O", "O", "O", "O", "O", "O", "O", "Lu", "Lu", "Lu", "Lu", "La", "La", "La", "La"], "cell": [[5.804, 0.0, 0.0], [0.0, 5.804, 0.0], [0.0, 0.0, 8.518716]], "positions": [[1.144742, 1.758941, 7.962925], [4.046742, 1.143059, 0.555791], [1.757258, 4.660941, 7.962925], [4.659258, 4.045059, 0.555791], [0.675545, 0.256215, 2.129679], [2.226455, 3.158215, 2.129679], [1.144742, 1.758941, 4.815149], [4.046742, 1.143059, 3.703567], [1.757258, 4.660941, 4.815149], [4.659258, 4.045059, 3.703567], [5.128455, -0.256215, 6.389037], [3.577545, 2.645785, 6.389037], [0.0, -0.0, 0.0], [2.902, 2.902, 0.0], [-0.0, -0.0, 4.259358], [2.902, 2.902, 4.259358], [2.988406, -0.258073, 2.129679], [-0.086406, 2.643927, 2.129679], [2.815594, 0.258073, 6.389037], [0.086406, 3.160073, 6.389037]]}}, {"material": "KNbO₃", "is_an_ordered_model_of_an_alloy": false, "strains_along_the_cell_vectors_in_the_plane_percent": [2.69, 2.69], "principal_strains_in_the_plane_percent": [2.69, 2.69], "strain_along_the_growth_percent": -0.95, "mean_bonds_A": {"Nb–O": 2.028}, "mean_B_O_B_angles_degrees": {"in the plane": 180.0, "across the plane": 180.0}, "electronic_permittivity_r2scan": 5.9, "share_of_exact_exchange": 0.17, "orbitals_of_the_edges_r2scan": {"valence": {"O 2p": 1.0}, "conduction": {"Nb 4d": 1.0}}, "gap_eV": {"r²SCAN": 1.779, "HSE06": 2.64, "dielectric-dependent hybrid": 2.722, "that hybrid with spin–orbit coupling": 2.689}, "structure_before_relaxing_A": {"symbols": ["O", "O", "O", "O", "O", "O", "O", "O", "O", "O", "O", "O", "Nb", "Nb", "Nb", "Nb", "K", "K", "K", "K"], "cell": [[5.804, 0.0, 0.0], [0.0, 5.804, 0.0], [0.0, 0.0, 7.865753]], "positions": [[1.3059, 1.5961, -0.196672], [4.2079, 1.3059, 0.196672], [1.5961, 4.4981, -0.196672], [4.4981, 4.2079, 0.196672], [0.290159, 0.0, 1.966438], [2.611841, 2.902, 1.966438], [1.3059, 1.5961, 4.129548], [4.2079, 1.3059, 3.736205], [1.5961, 4.4981, 4.129548], [4.4981, 4.2079, 3.736205], [-0.290159, 0.0, 5.899315], [3.192159, 2.902, 5.899315], [0.0, 0.0, 0.0], [2.902, 2.902, 0.0], [0.0, 0.0, 3.932877], [2.902, 2.902, 3.932877], [2.902, 0.0, 1.966438], [0.0, 2.902, 1.966438], [2.902, 0.0, 5.899315], [0.0, 2.902, 5.899315]]}, "structure_after_relaxing_A": {"symbols": ["O", "O", "O", "O", "O", "O", "O", "O", "O", "O", "O", "O", "Nb", "Nb", "Nb", "Nb", "K", "K", "K", "K"], "cell": [[5.804, 0.0, 0.0], [0.0, 5.804, 0.0], [0.0, 0.0, 7.916213]], "positions": [[1.450996, 1.451004, 7.916187], [4.352996, 1.450996, 2.6e-05], [1.451004, 4.353004, 7.916187], [4.353004, 4.352996, 2.6e-05], [6.2e-05, 1.2e-05, 1.979053], [2.901938, 2.902012, 1.979053], [1.450996, 1.451004, 3.958133], [4.352996, 1.450996, 3.95808], [1.451004, 4.353004, 3.958133], [4.353004, 4.352996, 3.95808], [5.803938, -1.2e-05, 5.93716], [2.902062, 2.901988, 5.93716], [0.0, -0.0, 0.0], [2.902, 2.902, 0.0], [0.0, -0.0, 3.958106], [2.902, 2.902, 3.958106], [2.902054, -2.1e-05, 1.979053], [-5.4e-05, 2.901979, 1.979053], [2.901946, 2.1e-05, 5.93716], [5.4e-05, 2.902021, 5.93716]]}}], "superlattice": {"thicknesses_A": {"KNbO₃": 21.8, "LaLuO₃": 27.7}, "atoms_held": [1, 3, 6, 8, 11, 14, 17, 20, 23, 26, 29, 31, 34, 36, 39, 42, 45, 48, 51, 53, 56, 59, 63, 66, 70, 73, 76, 79, 82, 85, 89, 92, 95, 98, 102, 105, 108, 111, 115, 118], "structure_before_relaxing_A": {"symbols": ["O", "O", "O", "O", "O", "O", "O", "O", "O", "O", "O", "O", "O", "O", "O", "O", "O", "O", "O", "O", "O", "O", "O", "O", "O", "O", "O", "O", "O", "O", "O", "O", "O", "Nb", "Nb", "Nb", "Nb", "Nb", "Nb", "Nb", "Nb", "Nb", "Nb", "Nb", "K", "K", "K", "K", "K", "K", "K", "K", "K", "K", "K", "O", "O", "O", "O", "O", "O", "O", "O", "O", "O", "O", "O", "O", "O", "O", "O", "O", "O", "O", "O", "O", "O", "O", "O", "O", "O", "O", "O", "O", "O", "O", "O", "O", "O", "O", "O", "O", "O", "O", "Lu", "Lu", "Lu", "Lu", "Lu", "Lu", "Lu", "Lu", "Lu", "Lu", "Lu", "Lu", "Lu", "La", "La", "La", "La", "La", "La", "La", "La", "La", "La", "La", "La", "La"], "cell": [[5.804, 0.0, 0.0], [0.0, 5.804, 0.0], [0.0, 0.0, 49.455413]], "positions": [[1.450996, 1.451004, 49.455387], [1.450996, 1.451004, 7.916187], [1.450996, 1.451004, 15.8324], [4.352996, 1.450996, 7.916239], [4.352996, 1.450996, 15.832452], [1.451004, 4.353004, 49.455387], [1.451004, 4.353004, 7.916187], [1.451004, 4.353004, 15.8324], [4.353004, 4.352996, 7.916239], [4.353004, 4.352996, 15.832452], [6.2e-05, 1.2e-05, 1.979053], [6.2e-05, 1.2e-05, 9.895266], [6.2e-05, 1.2e-05, 17.811479], [2.901938, 2.902012, 1.979053], [2.901938, 2.902012, 9.895266], [2.901938, 2.902012, 17.811479], [1.450996, 1.451004, 3.958133], [1.450996, 1.451004, 11.874346], [1.450996, 1.451004, 19.790559], [4.352996, 1.450996, 3.95808], [4.352996, 1.450996, 11.874293], [4.352996, 1.450996, 19.790506], [1.451004, 4.353004, 3.958133], [1.451004, 4.353004, 11.874346], [1.451004, 4.353004, 19.790559], [4.353004, 4.352996, 3.95808], [4.353004, 4.352996, 11.874293], [4.353004, 4.352996, 19.790506], [5.803938, 5.803988, 5.93716], [5.803938, 5.803988, 13.853373], [2.902062, 2.901988, 5.93716], [2.902062, 2.901988, 13.853373], [2.902062, 2.901988, 21.769586], [0.0, 0.0, 0.0], [0.0, 0.0, 7.916213], [0.0, 0.0, 15.832426], [2.902, 2.902, 7.916213], [2.902, 2.902, 15.832426], [0.0, 0.0, 3.958106], [0.0, 0.0, 11.874319], [0.0, 0.0, 19.790532], [2.902, 2.902, 3.958106], [2.902, 2.902, 11.874319], [2.902, 2.902, 19.790532], [2.902054, 5.803979, 1.979053], [2.902054, 5.803979, 9.895266], [2.902054, 5.803979, 17.811479], [5.803946, 2.901979, 1.979053], [5.803946, 2.901979, 9.895266], [5.803946, 2.901979, 17.811479], [2.901946, 2.1e-05, 5.93716], [2.901946, 2.1e-05, 13.853373], [5.4e-05, 2.902021, 5.93716], [5.4e-05, 2.902021, 13.853373], [5.4e-05, 2.902021, 21.769586], [1.144742, 1.758941, 23.343474], [1.144742, 1.758941, 31.86219], [1.144742, 1.758941, 40.380906], [4.046742, 1.143059, 24.455056], [4.046742, 1.143059, 32.973772], [4.046742, 1.143059, 41.492488], [4.046742, 1.143059, 0.555791], [1.757258, 4.660941, 23.343474], [1.757258, 4.660941, 31.86219], [1.757258, 4.660941, 40.380906], [4.659258, 4.045059, 24.455056], [4.659258, 4.045059, 32.973772], [4.659258, 4.045059, 41.492488], [4.659258, 4.045059, 0.555791], [0.675545, 0.256215, 26.028944], [0.675545, 0.256215, 34.54766], [0.675545, 0.256215, 43.066376], [2.226455, 3.158215, 26.028944], [2.226455, 3.158215, 34.54766], [2.226455, 3.158215, 43.066376], [1.144742, 1.758941, 28.714414], [1.144742, 1.758941, 37.23313], [1.144742, 1.758941, 45.751846], [4.046742, 1.143059, 27.602832], [4.046742, 1.143059, 36.121548], [4.046742, 1.143059, 44.640264], [1.757258, 4.660941, 28.714414], [1.757258, 4.660941, 37.23313], [1.757258, 4.660941, 45.751846], [4.659258, 4.045059, 27.602832], [4.659258, 4.045059, 36.121548], [4.659258, 4.045059, 44.640264], [5.128455, 5.547785, 21.769586], [5.128455, 5.547785, 30.288302], [5.128455, 5.547785, 38.807018], [5.128455, 5.547785, 47.325734], [3.577545, 2.645785, 30.288302], [3.577545, 2.645785, 38.807018], [3.577545, 2.645785, 47.325734], [0.0, -0.0, 23.899265], [0.0, -0.0, 32.417981], [0.0, -0.0, 40.936697], [2.902, 2.902, 23.899265], [2.902, 2.902, 32.417981], [2.902, 2.902, 40.936697], [2.902, 2.902, 0.0], [0.0, -0.0, 28.158623], [0.0, -0.0, 36.677339], [0.0, -0.0, 45.196055], [2.902, 2.902, 28.158623], [2.902, 2.902, 36.677339], [2.902, 2.902, 45.196055], [2.988406, 5.545927, 26.028944], [2.988406, 5.545927, 34.54766], [2.988406, 5.545927, 43.066376], [5.717594, 2.643927, 26.028944], [5.717594, 2.643927, 34.54766], [5.717594, 2.643927, 43.066376], [2.815594, 0.258073, 21.769586], [2.815594, 0.258073, 30.288302], [2.815594, 0.258073, 38.807018], [2.815594, 0.258073, 47.325734], [0.086406, 3.160073, 30.288302], [0.086406, 3.160073, 38.807018], [0.086406, 3.160073, 47.325734]]}, "structure_after_relaxing_A": {"symbols": ["O", "O", "O", "O", "O", "O", "O", "O", "O", "O", "O", "O", "O", "O", "O", "O", "O", "O", "O", "O", "O", "O", "O", "O", "O", "O", "O", "O", "O", "O", "O", "O", "O", "Nb", "Nb", "Nb", "Nb", "Nb", "Nb", "Nb", "Nb", "Nb", "Nb", "Nb", "K", "K", "K", "K", "K", "K", "K", "K", "K", "K", "K", "O", "O", "O", "O", "O", "O", "O", "O", "O", "O", "O", "O", "O", "O", "O", "O", "O", "O", "O", "O", "O", "O", "O", "O", "O", "O", "O", "O", "O", "O", "O", "O", "O", "O", "O", "O", "O", "O", "O", "Lu", "Lu", "Lu", "Lu", "Lu", "Lu", "Lu", "Lu", "Lu", "Lu", "Lu", "Lu", "Lu", "La", "La", "La", "La", "La", "La", "La", "La", "La", "La", "La", "La", "La"], "cell": [[5.804, 0.0, 0.0], [0.0, 5.804, 0.0], [0.0, 0.0, 49.455413]], "positions": [[1.219176, 1.510094, 48.913383], [1.450996, 1.451004, 7.916187], [1.405892, 1.425819, 15.813913], [4.352996, 1.450996, 7.916239], [4.313731, 1.49543, 15.858863], [1.523387, 4.578556, 48.895951], [1.451004, 4.353004, 7.916187], [1.412978, 4.391039, 15.812468], [4.353004, 4.352996, 7.916239], [4.30379, 4.327062, 15.861712], [0.15858, -0.000161, 1.895039], [6.2e-05, 1.2e-05, 9.895266], [0.039646, -0.020443, 17.816187], [2.79024, 2.82529, 2.080825], [2.901938, 2.902012, 9.895266], [2.7777, 2.880411, 17.808508], [1.417839, 1.405825, 4.012854], [1.450996, 1.451004, 11.874346], [1.419743, 1.404146, 19.970071], [4.415988, 1.399135, 3.925101], [4.352996, 1.450996, 11.874293], [4.340293, 1.425966, 19.659499], [1.47272, 4.339513, 4.003891], [1.451004, 4.353004, 11.874346], [1.549562, 4.422534, 19.970777], [4.331569, 4.332107, 3.920997], [4.353004, 4.352996, 11.874293], [4.339006, 4.350648, 19.656189], [5.787758, 5.778338, 5.934662], [5.803938, 5.803988, 13.853373], [2.920043, 2.860273, 5.958975], [2.902062, 2.901988, 13.853373], [3.185956, 2.775233, 21.652188], [-0.080831, 0.013899, -0.036518], [0.0, 0.0, 7.916213], [0.196509, 0.00719, 15.834911], [2.902, 2.902, 7.916213], [3.085635, 2.910383, 15.837673], [0.024079, 0.184916, 3.979341], [0.0, 0.0, 11.874319], [-0.058641, 0.20498, 19.806185], [2.895296, 3.115481, 3.946672], [2.902, 2.902, 11.874319], [2.935915, 3.139203, 19.79046], [2.906169, 5.871984, 2.026547], [2.902054, 5.803979, 9.895266], [2.93199, 5.870961, 17.771563], [5.795232, 2.941597, 2.029429], [5.803946, 2.901979, 9.895266], [5.865947, 2.960466, 17.792608], [2.914156, 0.054433, 5.971926], [2.901946, 2.1e-05, 13.853373], [-0.003838, 2.94964, 5.970229], [5.4e-05, 2.902021, 13.853373], [0.031746, 3.05093, 21.800774], [1.348939, 1.609309, 23.427152], [1.144742, 1.758941, 31.86219], [1.146602, 1.759691, 40.376246], [4.13224, 1.145606, 24.277208], [4.046742, 1.143059, 32.973772], [4.054057, 1.161623, 41.508445], [4.241203, 1.182706, -0.0198], [1.966248, 4.76859, 23.475126], [1.757258, 4.660941, 31.86219], [1.750315, 4.663345, 40.37619], [4.690222, 4.059128, 24.505414], [4.659258, 4.045059, 32.973772], [4.64355, 4.064967, 41.51467], [4.645551, 4.204577, -0.009298], [0.698132, 0.232757, 26.037081], [0.675545, 0.256215, 34.54766], [0.675422, 0.268341, 43.055935], [2.254994, 3.157971, 26.026741], [2.226455, 3.158215, 34.54766], [2.213156, 3.168311, 43.046995], [1.17633, 1.745396, 28.717184], [1.144742, 1.758941, 37.23313], [1.08518, 1.815349, 45.717524], [4.087356, 1.164846, 27.530907], [4.046742, 1.143059, 36.121548], [4.026955, 1.12996, 44.667371], [1.757132, 4.641593, 28.734108], [1.757258, 4.660941, 37.23313], [1.820828, 4.731301, 45.692022], [4.684028, 4.039941, 27.608905], [4.659258, 4.045059, 36.121548], [4.681797, 4.024862, 44.700345], [5.393303, 5.739512, 21.685281], [5.129747, 5.552237, 30.285916], [5.128455, 5.547785, 38.807018], [5.255521, 5.632561, 47.308875], [3.590645, 2.638009, 30.2861], [3.577545, 2.645785, 38.807018], [3.460783, 2.690633, 47.263478], [0.102261, -0.047357, 23.917161], [0.0, 0.0, 32.417981], [-0.003691, 0.006379, 40.931965], [2.905524, 2.91854, 23.936738], [2.902, 2.902, 32.417981], [2.899058, 2.908319, 40.930455], [2.893584, 2.947319, -0.058551], [0.016605, -0.002834, 28.151584], [0.0, 0.0, 36.677339], [0.025432, 0.00577, 45.172225], [2.925434, 2.907005, 28.154076], [2.902, 2.902, 36.677339], [2.861059, 2.904736, 45.162176], [3.032647, 5.568006, 25.94722], [2.988406, 5.545927, 34.54766], [2.986286, 5.55179, 43.071369], [5.743221, 2.637159, 26.026518], [5.717594, 2.643927, 34.54766], [5.703198, 2.648153, 43.075602], [2.84684, 0.315956, 21.905114], [2.814491, 0.256648, 30.290497], [2.815594, 0.258073, 38.807018], [2.852045, 0.232548, 47.325285], [0.099695, 3.161491, 30.275228], [0.086406, 3.160073, 38.807018], [-0.014158, 3.119843, 47.334733]]}}, "run_times": ["r²SCAN relaxation of a strained layer in the DFT code, 4 runs (20 atoms): 48 to 94 s each on 16 vCPUs (AMD EPYC).", "r²SCAN bands and permittivity of a strained layer in the DFT code (20 atoms): 85 s on 16 vCPUs (AMD EPYC).", "r²SCAN, HSE06, dielectric-dependent hybrid and spin–orbit levels of a strained layer in the DFT code, 2 runs (20 atoms): 165 to 225 s each on 16 vCPUs (AMD EPYC, Intel Xeon).", "r²SCAN bands and permittivity of a strained layer in the DFT code (20 atoms): 303 s on 16 vCPUs (AMD EPYC).", "r²SCAN relaxation of the superlattice (120 atoms): 533 s on 16 vCPUs (AMD EPYC).", "r²SCAN levels of a strained layer in the DFT code, without and with spin–orbit coupling (20 atoms): 9 s on 32 vCPUs (AMD EPYC).", "dielectric-dependent hybrid levels of a strained layer in the DFT code, without and with spin–orbit coupling (20 atoms): 113 s on 32 vCPUs (Intel Xeon)."]}